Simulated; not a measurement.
{"molecule": "TiCl(OH)2", "what": "How chlorodihydroxotitanium ionises, takes up an electron and breaks into ions, in the gas", "formula": "H2ClO2Ti", "ligands": {"OH": "hydroxo"}, "about": "Each species is calculated as one molecule in vacuum, in its lowest form found. Molecules are chosen to fill series, and some have never been made.", "series": ["The ions of MCl(OH)2, in the gas", "The ions of Ti(OH)2X, in the gas", "The ions of TiClX2, in the gas", "The ions of TiClₙ(OH)2, in the gas", "The ions of TiCl₃₋ₙ(OH)ₙ, in the gas", "The ions of TiCl(OH)ₙ, in the gas", "Ions by the loss of Cl from MCl(OH)2, in the gas", "Ions by the loss of X from Ti(OH)2X, in the gas", "Ions by the loss of Cl from TiClX2, in the gas", "Ions by the loss of Cl from TiCl₃₋ₙ(OH)ₙ, in the gas", "Ions by the loss of Cl from TiCl(OH)ₙ, in the gas", "Ions by the loss of OH from MCl(OH)2, in the gas", "Ions by the loss of OH from Ti(OH)2X, in the gas", "Ions by the loss of X from TiClX2, in the gas", "Ions by the loss of OH from TiClₙ(OH)2, in the gas", "Ions by the loss of OH from TiCl₃₋ₙ(OH)ₙ, in the gas", "Ions by the loss of OH from TiCl(OH)ₙ, in the gas"], "method": {"program": "PySCF 2.15.1, with density fitting. Our own code converges most of its orbitals, by direct minimisation, moves the atoms, and does some of its sums in a faster order.", "structures": "Relaxed in ωB97X-D3(BJ) and def2-TZVP (def2-SVP on C and H past 12 atoms), with core potentials beyond Kr, and with diffuse s and p functions for an anion. Differences of its forces gave the harmonic vibrations. Hirshfeld's charges and spins rest on spherical, spin-restricted Hartree–Fock atoms in their ground configurations, with fractional fillings.", "search": "A neutral's shapes, conformers and spins were searched with the learned potential OrbMol-v2, and then with DFT. Each ion was relaxed in its likely spins, first in def2-SVP, from the neutral's structure, from forms that the potential proposed and, with up to 8 atoms, from stretched and bent ones. It's the lowest form that any start reached, even if its bonds changed. Other isomers weren't searched for, and may lie lower.", "energies": "Differences of single points on those structures, with all electrons and scalar relativity (X2C), in x2c-TZVPPall with diffuse s, p and d functions (on H, x2c-TZVPall with a diffuse s). Each electronic state is the lowest found in ωB97X-D3(BJ), and the other methods start from it. Open shells are unrestricted, and so is a singlet where that was found to lower it. The main method is ωB97M-V, whose VV10 term is added after convergence, and B2GP-PLYP is a double hybrid. Each species has the spin that is lowest in ωB97M-V, unless all three other functionals put another lower. PBE0, and r²SCAN more so, tend to spread a hole or an extra electron too widely, which makes such ions too stable. An anion counts only if it holds its electron, in ωB97M-V and at its own structure, since the energy of one that doesn't depends on the basis.", "CCSD(T)": "On BHandHLYP's determinant of the same state, in x2c-QZVPPall with diffuse s to f functions (on H, x2c-TZVPPall with diffuse s and p). The empty orbitals are cut to the natural ones with fillings over about 10⁻⁴, and MP2 adds the rest. The valence is correlated, with the outer core of groups 1 to 12 and the filled d shell of groups 13 and 14. It isn't extrapolated to a complete basis.", "shared_terms": "Every method's value includes the same spin–orbit shift, from two-component X2C with Boettger's screening, in a split-valence basis, with 30% exact and 70% non-collinear Slater exchange, whose spin part is scaled where a transition metal's spin would otherwise change. In tests that scaling itself lowered a state by up to 0.14 eV (2% of an ionisation energy), and which states had it isn't recorded. The shift can also miss much of a degenerate level's lowering, which matters most in small radicals of heavy metals. Adiabatic values and thresholds are for 0 K, with the same unscaled zero-point energies. Vertical ones have none. An affinity is positive where the anion lies below the neutral.", "neutrals_whose_search_was_refined_in_PBE0-D3(BJ)_in_dft": ["TiCl(OH)2", "Ti(OH)2", "OH"]}, "checks_against_measurements": ["On 24 measured vertical ionisation energies of transition metals' compounds (d⁰ and d¹⁰ halides and oxides, metallocenes and two carbonyls), ωB97M-V is off by a mean of 0.22 eV (2.3%), which passes the limit of 5% that was set beforehand, as do its trends. It had no case like this one, so this counts as unchecked.", "On 23 measured adiabatic ionisation energies of transition metals' compounds (small oxides, carbonyls, Cp compounds and three monofluorides), ωB97M-V is off by a mean of 0.22 eV (2.9%), which passes the limit of 5% that was set beforehand, as do its trends. It had no case like this one, so this counts as unchecked.", "On 36 measured adiabatic electron affinities of transition metals' compounds (mostly oxides and carbonyls, with only two halides), ωB97M-V is off by a mean of 0.20 eV (9.8%), which passes the limit of 12% that was set beforehand, as do its trends. It had no case like this one, so this counts as unchecked.", "On 14 measured vertical detachment energies (two thirds of them of metal halides' closed-shell anions), ωB97M-V is off by a mean of 0.13 eV (2.7%), but that is too few to judge. It gave no value for 1 more. Its mean signed error is -2.0%, and its largest is 0.22 eV. Its differences between related molecules are 17% off, and 5 of the 5 that are clearly not zero have the right sign. The other methods' mean errors are PBE0-D3(BJ) 11.1% on 14, r²SCAN-D4 15.0% on 14, B2GP-PLYP-D3(BJ) 5.4% on 14, CCSD(T) 1.2% on 14.", "On 16 measured thresholds of dissociative ionisation (of halomethanes, three hydrides and three carbonyls), ωB97M-V is off by a mean of 0.25 eV (2.1%), which passes the limit of 3% that was set beforehand, as do its trends. It had no case like this one, so this counts as unchecked.", "Vertical affinities and the other thresholds have no check of their own."], "check_of_the_search": "120 of these molecules, of up to 25 atoms, were drawn at random and calculated again from other starts, with twice the search. Of 63 main-group ones, 59 kept their ionisation energies and adiabatic affinity within 0.05 eV (about 0.5% of an ionisation energy), and in 1 a value changed by over 0.2 eV or only one search found the ion. Of 57 with a transition metal, 54 kept their ionisation energies and adiabatic affinity within 0.05 eV (about 0.5% of an ionisation energy), and in none a value changed by over 0.2 eV or only one search found the ion.", "check_in_a_second_code": "Psi4 1.11 repeated ωB97M-V's single points for 56 small molecules drawn at random, from its own first guess and with no search for the electronic state. Of 99 adiabatic ionisation energies and affinities, 88 agree within 0.02 eV (about 0.2% of an ionisation energy, or 1% of an affinity), and 9 differ by over 0.1 eV. In 8 of those Psi4's total energies are the higher, as they would be if it stopped in a higher state. The median difference is 0.3 meV. ", "doubts": ["Some of these results are doubtful; see the notes after them."], "ionisation": {"vertical_ionisation_energy": {"eV": {"ωB97M-V": 8.41, "PBE0-D3(BJ)": 8.27, "r²SCAN-D4": 7.94, "B2GP-PLYP-D3(BJ)": 8.1, "CCSD(T)": 8.2}, "agreement": "They agree on its sign, and span 0.47 eV (6% of ωB97M-V's).", "of_which_eV": {"spin–orbit": 0.0}}, "adiabatic_ionisation_energy": {"eV": {"ωB97M-V": 8.09, "PBE0-D3(BJ)": 7.94, "r²SCAN-D4": 7.69, "B2GP-PLYP-D3(BJ)": 7.85, "CCSD(T)": 7.93}, "agreement": "They agree on its sign, and span 0.40 eV (5% of ωB97M-V's).", "of_which_eV": {"zero-point": 0.03, "spin–orbit": 0.0}}, "the_ion's_relaxation_from_the_neutral's_structure_in_ωB97M-V_eV": -0.34, "the_orbital_that_is_emptied_in_ωB97M-V": {"percent_on": {"Ti 3d": 78, "Ti 4s": 13, "beyond the free atoms' filled and partly filled shells": 6}, "rms_radius_Å": 1.1, "without_that_electron_it_is_a": "singlet"}}, "attachment": {"vertical_electron_affinity": {"eV": {"ωB97M-V": 0.36, "PBE0-D3(BJ)": 0.25, "r²SCAN-D4": 0.28, "B2GP-PLYP-D3(BJ)": 0.3, "CCSD(T)": 0.38}, "agreement": "They agree on its sign, and span 0.13 eV (36% of ωB97M-V's).", "of_which_eV": {"spin–orbit": 0.0}}, "adiabatic_electron_affinity": {"eV": {"ωB97M-V": 0.67, "PBE0-D3(BJ)": 0.66, "r²SCAN-D4": 0.55, "B2GP-PLYP-D3(BJ)": 0.58, "CCSD(T)": 0.55}, "agreement": "They agree on its sign, and span 0.12 eV (18% of ωB97M-V's).", "of_which_eV": {"zero-point": 0.04, "spin–orbit": 0.0}}, "anion's_vertical_detachment_energy": {"eV": {"ωB97M-V": 1.25, "PBE0-D3(BJ)": 1.25, "r²SCAN-D4": 1.11, "B2GP-PLYP-D3(BJ)": 1.18, "CCSD(T)": 1.2}, "agreement": "They agree on its sign, and span 0.14 eV (11% of ωB97M-V's).", "of_which_eV": {"spin–orbit": 0.0}}, "the_ion's_relaxation_from_the_neutral's_structure_in_ωB97M-V_eV": -0.27, "the_extra_electron's_orbital_in_the_relaxed_anion_in_ωB97M-V": {"percent_on": {"Ti 3d": 85, "Cl 3p": 5, "beyond the free atoms' filled and partly filled shells": 7}, "rms_radius_Å": 1.2, "without_that_electron_it_is_a": "doublet"}}, "breaking": {"a_threshold_is": "The least energy that an electron has to bring, for two parts at rest in their lowest forms. An ion can appear later than that, since no barrier or rate of breaking is calculated, and attachment happens only at the molecule's resonances, which aren't calculated either. A negative threshold means that the step gives out energy. To break a bond into neutrals or an ion pair, an electron usually has to excite the molecule first, which can take several eV more than the energy given. Only the breaks that are listed were calculated, and another, such as one within a ligand or the loss of H2 or HX, may need less.", "breaks": [{"parts": [{"species": "Ti(OH)2", "name": "dihydroxotitanium", "spins": {"Ti(OH)2": "triplet"}, "notes": ["Its ions weren't calculated here."]}, {"species": "Cl", "name": "chlorine atom", "spins": {"Cl": "doublet", "Cl⁺": "triplet", "Cl⁻": "singlet"}, "in_ωB97M-V_eV": {"adiabatic ionisation energy": 12.99, "adiabatic electron affinity": 3.59}}], "thresholds": [{"bond dissociation energy at 0 K": "TiCl(OH)2 → Ti(OH)2 + Cl", "eV": {"ωB97M-V": 4.84, "PBE0-D3(BJ)": 4.82, "r²SCAN-D4": 4.97, "B2GP-PLYP-D3(BJ)": 4.82, "CCSD(T)": 4.93}, "agreement": "They agree on its sign, and span 0.15 eV (3% of ωB97M-V's).", "of_which_eV": {"zero-point": -0.02, "spin–orbit": -0.04}}, {"dissociative ionisation": "e⁻ + TiCl(OH)2 → Ti(OH)2 + Cl⁺ + 2 e⁻", "eV": {"ωB97M-V": 17.83, "PBE0-D3(BJ)": 17.79, "r²SCAN-D4": 18.0, "B2GP-PLYP-D3(BJ)": 17.71, "CCSD(T)": 17.83}, "agreement": "They agree on its sign, and span 0.29 eV (2% of ωB97M-V's).", "of_which_eV": {"zero-point": -0.02, "spin–orbit": -0.01}, "dissociation_energy_of_TiCl(OH)2⁺_into_these_in_ωB97M-V_eV": 9.73}, {"dissociative attachment": "e⁻ + TiCl(OH)2 → Ti(OH)2 + Cl⁻", "eV": {"ωB97M-V": 1.26, "PBE0-D3(BJ)": 1.3, "r²SCAN-D4": 1.4, "B2GP-PLYP-D3(BJ)": 1.31, "CCSD(T)": 1.41}, "agreement": "They agree on its sign, and span 0.15 eV (12% of ωB97M-V's).", "of_which_eV": {"zero-point": -0.02, "spin–orbit": 0.0}, "dissociation_energy_of_TiCl(OH)2⁻_into_these_in_ωB97M-V_eV": 1.93}]}, {"parts": [{"species": "TiCl(OH)", "name": "chloro(hydroxo)titanium", "spins": {"TiCl(OH)": "triplet", "TiCl(OH)⁺": "doublet", "TiCl(OH)⁻": "doublet"}, "in_ωB97M-V_eV": {"adiabatic ionisation energy": 7.42, "adiabatic electron affinity": 0.92}}, {"species": "OH", "name": "hydroxyl radical", "spins": {"OH": "doublet", "OH⁺": "triplet", "OH⁻": "singlet"}, "in_ωB97M-V_eV": {"adiabatic ionisation energy": 12.98, "adiabatic electron affinity": 1.7}}], "thresholds": [{"bond dissociation energy at 0 K": "TiCl(OH)2 → TiCl(OH) + OH", "eV": {"ωB97M-V": 4.98, "PBE0-D3(BJ)": 4.92, "r²SCAN-D4": 5.08, "B2GP-PLYP-D3(BJ)": 5.03, "CCSD(T)": 5.19}, "agreement": "They agree on its sign, and span 0.27 eV (5% of ωB97M-V's).", "of_which_eV": {"zero-point": -0.11, "spin–orbit": 0.0}}, {"dissociative ionisation": "e⁻ + TiCl(OH)2 → TiCl(OH)⁺ + OH + 2 e⁻", "eV": {"ωB97M-V": 12.4, "PBE0-D3(BJ)": 12.32, "r²SCAN-D4": 12.43, "B2GP-PLYP-D3(BJ)": 12.46, "CCSD(T)": 12.66}, "agreement": "They agree on its sign, and span 0.34 eV (3% of ωB97M-V's).", "of_which_eV": {"zero-point": -0.09, "spin–orbit": 0.0}, "dissociation_energy_of_TiCl(OH)2⁺_into_these_in_ωB97M-V_eV": 4.31}, {"dissociative ionisation": "e⁻ + TiCl(OH)2 → TiCl(OH) + OH⁺ + 2 e⁻", "eV": {"ωB97M-V": 17.96, "PBE0-D3(BJ)": 17.87, "r²SCAN-D4": 18.07, "B2GP-PLYP-D3(BJ)": 17.96, "CCSD(T)": 18.12}, "agreement": "They agree on its sign, and span 0.25 eV (1% of ωB97M-V's).", "of_which_eV": {"zero-point": -0.15, "spin–orbit": 0.0}, "dissociation_energy_of_TiCl(OH)2⁺_into_these_in_ωB97M-V_eV": 9.87}, {"dissociative attachment": "e⁻ + TiCl(OH)2 → TiCl(OH)⁻ + OH", "eV": {"ωB97M-V": 4.07, "PBE0-D3(BJ)": 4.24, "r²SCAN-D4": 4.39, "B2GP-PLYP-D3(BJ)": 4.32, "CCSD(T)": 4.29}, "agreement": "They agree on its sign, and span 0.32 eV (8% of ωB97M-V's).", "of_which_eV": {"zero-point": -0.13, "spin–orbit": 0.0}, "dissociation_energy_of_TiCl(OH)2⁻_into_these_in_ωB97M-V_eV": 4.74}, {"dissociative attachment": "e⁻ + TiCl(OH)2 → TiCl(OH) + OH⁻", "eV": {"ωB97M-V": 3.28, "PBE0-D3(BJ)": 3.34, "r²SCAN-D4": 3.47, "B2GP-PLYP-D3(BJ)": 3.29, "CCSD(T)": 3.42}, "agreement": "They agree on its sign, and span 0.19 eV (6% of ωB97M-V's).", "of_which_eV": {"zero-point": -0.1, "spin–orbit": 0.0}, "dissociation_energy_of_TiCl(OH)2⁻_into_these_in_ωB97M-V_eV": 3.95}, {"ion pair": "e⁻ + TiCl(OH)2 → TiCl(OH)⁺ + OH⁻ + e⁻", "eV": {"ωB97M-V": 10.7, "PBE0-D3(BJ)": 10.75, "r²SCAN-D4": 10.82, "B2GP-PLYP-D3(BJ)": 10.73, "CCSD(T)": 10.89}, "agreement": "They agree on its sign, and span 0.19 eV (2% of ωB97M-V's).", "of_which_eV": {"zero-point": -0.09, "spin–orbit": 0.0}}]}], "notes": ["Some or all of the channels that give an ion of Ti(OH)2 are missing here, and they may need much less than those given."]}, "structures": [{"species": "TiCl(OH)2", "spin": "doublet", "⟨S²⟩_in_ωB97M-V": 0.75, "in_ωB97X-D3(BJ)": {"parts": [{"part": "Ti", "count": 1, "Hirshfeld_charge_e": 0.59, "Hirshfeld_spin": 0.99}, {"part": "Cl", "count": 1, "distances_Å": {"Ti–Cl": 2.24}, "Hirshfeld_charge_e": -0.24, "Hirshfeld_spin": 0.01}, {"part": "OH", "count": 2, "distances_Å": {"Ti–O": 1.785}, "Hirshfeld_charge_e": -0.17, "Hirshfeld_spin": 0.0}], "angles_degrees": {"Cl–Ti–O": [119], "O–Ti–O": [121]}, "zero_point_energy_eV": 0.712, "harmonic_wavenumbers_cm⁻¹": "102 112 146 171 269 330 361 429 764 809 3993 3998", "atoms_Å": "Ti 0.000 0.000 0.000; Cl -0.147 -2.169 0.539; O 0.950 0.485 -1.431; H 1.485 0.554 -2.218; O -0.839 1.213 1.011; H -1.160 2.048 1.345"}}, {"species": "TiCl(OH)2⁺", "spin": "singlet", "spins_relaxed": ["singlet", "triplet"], "starts_relaxed": {"by the learned potential": 30, "by DFT": 8}, "in_ωB97X-D3(BJ)": {"parts": [{"part": "Ti", "count": 1, "Hirshfeld_charge_e": 0.99}, {"part": "Cl", "count": 1, "distances_Å": {"Ti–Cl": 2.127}, "Hirshfeld_charge_e": 0.0}, {"part": "OH", "count": 2, "distances_Å": {"Ti–O": 1.71}, "Hirshfeld_charge_e": 0.0}], "angles_degrees": {"Cl–Ti–O": [114], "O–Ti–O": [116]}, "zero_point_energy_eV": 0.742, "harmonic_wavenumbers_cm⁻¹": "99 110 174 206 340 464 509 541 904 941 3833 3847", "atoms_Å": "Ti 0.000 0.000 0.000; Cl -0.596 -2.025 0.261; O 0.598 0.359 -1.562; H 0.721 0.650 -2.474; O -1.093 1.138 0.662; H -1.762 1.823 0.786"}}, {"species": "TiCl(OH)2⁻", "spin": "triplet", "⟨S²⟩_in_ωB97M-V": 2.0, "spins_relaxed": ["singlet", "triplet"], "electronic_energies_of_other_low_spins_over_this_one_eV": {"singlet": {"ωB97M-V": 0.07, "PBE0-D3(BJ)": 0.15, "r²SCAN-D4": 0.03, "B2GP-PLYP-D3(BJ)": 0.17, "note": "This is a mixture of spins (⟨S²⟩ is 0.47 in ωB97M-V), so the pure singlet's gap may differ much."}}, "starts_relaxed": {"by the learned potential": 52, "by DFT": 16}, "in_ωB97X-D3(BJ)": {"parts": [{"part": "Ti", "count": 1, "Hirshfeld_charge_e": 0.14, "Hirshfeld_spin": 1.88}, {"part": "Cl", "count": 1, "distances_Å": {"Ti–Cl": 2.41}, "Hirshfeld_charge_e": -0.46, "Hirshfeld_spin": 0.06}, {"part": "OH", "count": 1, "distances_Å": {"Ti–O": 1.922}, "Hirshfeld_charge_e": -0.35, "Hirshfeld_spin": 0.04}, {"part": "OH", "count": 1, "distances_Å": {"Ti–O": 1.902}, "Hirshfeld_charge_e": -0.33, "Hirshfeld_spin": 0.02}], "angles_degrees": {"Cl–Ti–O": [112, 120], "O–Ti–O": [128]}, "zero_point_energy_eV": 0.673, "harmonic_wavenumbers_cm⁻¹": "95 102 124 190 239 267 327 424 552 625 3905 4001", "atoms_Å": "Ti 0.000 0.000 0.000; Cl 0.052 -2.394 0.276; O 1.380 0.610 -1.191; H 1.414 0.369 -2.119; O -1.188 1.051 1.049; H -1.347 1.958 1.297"}}], "notes_on_the_results": {"doubts": ["CCSD(T) is unsure, since its triples move it by 0.66 eV for the vertical ionisation energy.", "The singlet of TiCl(OH)2⁻ lies too close to its triplet to be sure of its spin.", "In the reference determinant of B2GP-PLYP-D3(BJ), TiCl(OH)⁻ is a mixture of spins (⟨S²⟩ is 1.08, against 0.75 for a pure doublet), which makes B2GP-PLYP-D3(BJ) less sure.", "In the reference determinant of CCSD(T), TiCl(OH)2⁻ at the neutral's structure is a mixture of spins (⟨S²⟩ is 0.56, against 0.00 for a pure singlet), which makes CCSD(T) less sure."]}, "run_times": ["ωB97X-D3(BJ) relaxations of a neutral species, with its vibrations, and its single points in four functionals and with spin–orbit coupling, and its ions at that structure, its Hartree–Fock orbitals and its dipole in small fields, in PySCF, 4 runs (1 to 6 atoms): 20 to 516 s each on 4 vCPUs (AMD EPYC).", "CCSD(T) in a quadruple-zeta basis, in PySCF, 6 runs (6 atoms): 122 to 533 s each on 16 vCPUs (AMD EPYC).", "search over the ions' shapes, conformers and spins, with the learned potential OrbMol-v2, 2 runs (4 to 6 atoms): 22 to 65 s each on 4 vCPUs (AMD EPYC, Intel Xeon).", "ωB97X-D3(BJ) relaxations of a cation, with its vibrations, and its single points in four functionals and with spin–orbit coupling, in PySCF, 4 runs (1 to 6 atoms): 14 to 380 s each on 4 vCPUs (AMD EPYC).", "ωB97X-D3(BJ) relaxations of an anion, with its vibrations, and its single points in four functionals and with spin–orbit coupling, in PySCF, 4 runs (1 to 6 atoms): 13 to 1,418 s each on 4 vCPUs (AMD EPYC).", "ωB97X-D3(BJ) relaxations of a neutral species, with its vibrations, and its single points in four functionals and with spin–orbit coupling, in PySCF (5 atoms): 283 s on 4 vCPUs (AMD EPYC).", "CCSD(T) in a quadruple-zeta basis, in PySCF, 4 runs (4 to 5 atoms): 77 to 580 s each on 8 vCPUs (AMD EPYC).", "CCSD(T) in a quadruple-zeta basis, in PySCF, 6 runs (1 to 2 atoms): 6 to 10 s each on 4 vCPUs (AMD EPYC).", "search over shapes, conformers and spins, with the learned potential OrbMol-v2 (4 atoms): 28 s on 4 vCPUs (AMD EPYC).", "a repeat of two charges' ωB97M-V single points, for the orbital between them, in PySCF (6 atoms): 97 s on 4 vCPUs (Intel Xeon)."]}